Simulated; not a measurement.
{"formula": "CaSnO3", "space_group": "Pnma", "property": "the elastic constants, and the bulk, shear and Young's moduli", "method": {"name": "small strains, starting from the crystal as relaxed in LDA", "program": "our DFT code", "run_in": "LDA", "as_run": ["Our DFT code strained the relaxed crystal, in LDA."], "in_general": "The cell is strained slightly along each independent direction, its atoms are relaxed, and the elastic constants are read from the stresses, in the ground state's own method and magnetic order. The moduli are Hill's means for a dense polycrystal at 0 K. They say how a perfect crystal gives at first, and nothing of when it yields or breaks. Our DFT code, VASP or ABINIT gives the forces and stresses, and our own scripts fit the constants to them. Outside our DFT code they also relax the atoms, and they correct VASP's stress for its cutoff."}, "notes": ["Our DFT code strained the relaxed crystal, in LDA."], "structure": {"cell": {"a": 5.637, "b": 7.804, "c": 5.442}, "sites": [["Ca", "4c", 0.0569, 0.25, 0.484], ["Sn", "4a", 0, 0, 0], ["O", "4c", 0.4571, 0.25, 0.6098], ["O", "8d", 0.1997, 0.5575, 0.6956]], "relaxed_in": "LDA", "starting_structure": "a measured one from the Crystallography Open Database"}, "values": {"bulk_modulus_in_GPa": 171, "shear_modulus_in_GPa": 86, "Young's_modulus_in_GPa": 220}, "notes_on_the_results": {"notes": ["Elastic constants in GPa (atoms relaxed under strains of about 1%, x along a and y in the plane of a and b): C₁₁ = 312, C₁₂ = 108, C₁₃ = 129, C₂₂ = 283, C₂₃ = 105, C₃₃ = 263, C₄₄ = 74.0, C₅₅ = 89.6, C₆₆ = 95.9.", "A polycrystal, by Hill's mean: bulk modulus 171 GPa, shear modulus 85.8 GPa, Young's modulus 220 GPa, Poisson's ratio 0.28."]}, "run_times": {"this_calculation": ["Our DFT code, LDA relaxation in a fixed cell for the elastic constants, 7 runs (20 atoms, 90 k-points): from 5 s (2 steps) to 21 s (4 steps) on 16 vCPUs, summing to 86 s."]}}